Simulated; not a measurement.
{"material": "rock-salt BaO, stress-free", "wanted": "its permittivity, soft modes and gap, as a capacitor's dielectric", "series": ["rock-salt MO, stress-free: M changes"], "method": "Plane-wave PAW DFT in VASP 6.6.1 (a patched build, r10), at 0 K and without spin, in a neutral periodic cell, Ba₈O₈. It has a cutoff of 600 eV, mostly the GW potentials, a correction for Pulay stress, and 32 k-points, moved a quarter of a step off Γ. The learned potential PET-MAD searched for distortions from 34 shaken starts, and PBEsol relaxed its lowest minimum. Each functional relaxed the atoms and the lattice itself, and went on downhill wherever a vibration at Γ was unstable, alone or with a strain, whose stiffness was taken from the learned potential. So only distortions with this cell's period were tried. Force constants are by central differences: along all 45 directions in PBEsol, and along the soft and polar ones (20 in r²SCAN+rVV10 and 20 in the LDA) in the others, with PBEsol's between the rest. Optical permittivities and Born charges are by perturbation theory, which VASP doesn't have for meta-GGAs. So each permittivity that is labelled r²SCAN+rVV10 has that functional's structure and forces, but PBEsol's optical part and Born charges on that structure. For fields of 1 MV/cm, the atoms are relaxed at fixed strain under the field's forces on their zero-field Born charges, with the symmetry that the field leaves. Gaps are on a finer mesh through Γ. A hybrid's is for the r²SCAN+rVV10 structure, as PBEsol's gap there plus the hybrid's change from it on a coarse mesh. The dielectric-dependent hybrid is PBE0 with its share of exact exchange set to 1 over PBEsol's mean optical permittivity there. G₀W₀'s gap is likewise PBEsol's plus its change, from PBEsol's orbitals in the primitive cell, with full-frequency screening and the basis extrapolated from cutoffs of 250 and 400 eV.", "definitions": "Permittivities are relative and at fixed strain, for one domain with classical ions at 0 K, and have no part from moving walls, hopping defects or carriers. a, b and c are the conventional axes of the ideal rock-salt structure, as this cell deforms them. Where it shears them, values along a, b and c are along the three perpendicular directions that lie nearest to them. A mean is a third of the trace. A numerical range is for every force constant being 0.1 eV/Å² stiffer or softer, and a permittivity is given as over a value where a direction that carries a dipole is too flat to resolve. The permittivity between two fields is the change in electric displacement over the change in field, each applied to the relaxed cell. An axis's soft mode is the lowest transverse vibration that gives at least a tenth of the ions' permittivity along it, or else the one that gives most. Where several give about a tenth, a slight change in the forces can change which that is. A negative frequency is an imaginary one. A polar distortion is one that allows a polarisation which the ions on their ideal sites wouldn't, and may be only a dopant's off-centring. Shifts are from the nearest ideal sites, less the anions' mean shift. Their polarisation has no part from the electrons, and includes that of the atoms that move around a dopant or vacancy, which isn't ferroelectricity. Space groups hold within 0.012 Å, and coordinations are Hoppe's effective ones. A cell's framework is the bonds of the cations on Ba's sites, up to 1.3 times each one's mean length. The cell counts as its phase while it keeps most of the ideal framework's bonds, gains few others, and keeps roughly its shape, so it may be tilted, distorted, or rebuilt around a dopant.", "known_errors": ["Against measurements, where the first method is judged by marks that were set beforehand. In these checks alone, a cell with any polar distortion counts as having a 1/ε of 0, since none of the measured crystals is ferroelectric.", "1/ε of rock-salt oxides at room temperature, in r²SCAN+rVV10, PBEsol and the LDA: 4 values are off by a mean 20%, 32% and 29%, or with signs −18%, −32% and −27% (mark 20%). That passes.", "1/ε between undoped oxides or their axes, in r²SCAN+rVV10, PBEsol and the LDA: 20 changes are off by 23%, 24% and 26% of their mean size (mark 50%); the sign is right in 20, 20 and 20 of 20 (mark 80%). That passes. Scored again afterwards, with each polar cell's own permittivity: 20 changes are off by 24%, 26% and 26% of their mean size; the sign is right in 20, 19 and 20 of 20.", "The permittivity in a field has no check against measurements for such oxides.", "Undoped oxides' soft modes at room temperature, in r²SCAN+rVV10, PBEsol and the LDA: 11 values are off by a mean 17%, 27% and 15%, or with signs −14%, −27% and −9% (mark 15%). That misses.", "Undoped oxides' lattice constants at room temperature, in r²SCAN+rVV10, PBEsol and the LDA: 12 values are off by a mean 0.2%, 0.3% and 1.2%, or with signs −0.2%, −0.3% and −1.2% (mark 0.5%). That passes.", "Undoped oxides' optical permittivity, which for the first method is PBEsol's on its structure, in r²SCAN+rVV10, PBEsol and the LDA: 7 values are off by a mean 15%, 16% and 15%, or with signs 15%, 16% and 15% (mark 10%). That misses.", "Undoped oxides' gaps, mostly optical ones, in HSE06, the dielectric-dependent hybrid, r²SCAN+rVV10, PBEsol and the LDA: 18 values are off by a mean 8%, 6%, 29%, 42% and 40%, or with signs −2.6%, 3.0%, −29%, −42% and −40% (mark 10%); 11 changes are off by 38%, 20%, 38%, 48% and 43% of their mean size (mark 50%); the sign is right in 10, 11, 10, 9 and 10 of 11 (mark 80%). That passes.", "A finer k-mesh moved a soft mode's force constant by up to 0.1 eV/Å² in rutile, anatase and SrTiO₃, which is about 3% of a permittivity of 100, and 30% of one of 1,000. Equivalent axes can differ by as much. Four cases were repeated whole on finer meshes, which moved their gaps by under 1%.", "In the first 63 repeats in Quantum ESPRESSO, with other potentials, PBEsol's 1/ε differed by a median 3%. Soft crystals differed more: KTaO₃'s permittivity was about 330 here and 2,500 there, and BaO's 109 and 75.", "The learned potential slightly favours polar forms. Of the first 135 cells that were searched again from another seed, two ended lower, by 1 and 4 meV per formula unit. "], "doubts": ["Some of these results are doubtful; see the notes after them."], "static_permittivity_along_a_b_c": {"r²SCAN+rVV10": [53.1, 53.1, 53.1], "PBEsol": [109, 109, 109], "LDA": [95.3, 95.3, 95.3]}, "mean_static_permittivity": {"r²SCAN+rVV10": 53.1, "PBEsol": 109, "LDA": 95.3}, "optical_permittivity_along_a_b_c": {"PBEsol on the r²SCAN+rVV10 structure": [4.27, 4.27, 4.27], "PBEsol": [4.28, 4.28, 4.28], "LDA": [4.29, 4.29, 4.29]}, "along c (the most polarisable axis in PBEsol)": {"static_permittivity's_numerical_range": {"r²SCAN+rVV10": [49.7, 57.0], "PBEsol": [94.7, 128], "LDA": [84.9, 109]}, "permittivity_between_fields_of_±1_MV_per_cm": {"r²SCAN+rVV10": 51.3, "PBEsol": 88.2, "LDA": 82.2}, "polarisation_gained_in_each_field_uC_per_cm2": {"r²SCAN+rVV10": [4.45, 4.45], "PBEsol": [7.72, 7.72], "LDA": [7.19, 7.19]}, "energy_stored_in_each_field_J_per_cm3": {"r²SCAN+rVV10": [2.18, 2.18], "PBEsol": [3.48, 3.48], "LDA": [3.36, 3.36]}}, "soft_mode_along_a_b_c_per_cm": {"r²SCAN+rVV10": [113, 113, 113], "PBEsol": [78, 78, 78], "LDA": [86, 86, 86]}, "its_share_of_the_ions'_permittivity": {"r²SCAN+rVV10": [1.0, 1.0, 1.0], "PBEsol": [1.0, 1.0, 1.0], "LDA": [1.0, 1.0, 1.0]}, "the_cell's_lowest_and_highest_optical_vibration_per_cm": {"PBEsol": [58, 379]}, "gap_eV": {"r²SCAN+rVV10": 2.28, "PBEsol": 1.84, "LDA": 1.67, "HSE06": 3.31, "dielectric-dependent hybrid": 3.9, "G₀W₀": 3.67}, "dielectric-dependent_hybrid's_share_of_exact_exchange": 0.234, "space_group": {"r²SCAN+rVV10": "Fm-3m", "PBEsol": "Fm-3m", "LDA": "Fm-3m"}, "a_b_c_A": {"r²SCAN+rVV10": [5.521, 5.521, 5.521], "PBEsol": [5.492, 5.492, 5.492], "LDA": [5.439, 5.439, 5.439]}, "angles_deg": {"r²SCAN+rVV10": [90.0, 90.0, 90.0], "PBEsol": [90.0, 90.0, 90.0], "LDA": [90.0, 90.0, 90.0]}, "volume_per_formula_unit_A3": {"r²SCAN+rVV10": 42.08, "PBEsol": 41.41, "LDA": 40.23}, "mean_polar_shift_of_Ba_along_a_b_c_A": {"r²SCAN+rVV10": [0.0, 0.0, 0.0], "PBEsol": [0.0, 0.0, 0.0], "LDA": [0.0, 0.0, 0.0]}, "what_explains_them_in_r²SCAN+rVV10": {"by_element": {"Ba": {"mean_bond_A": 2.761, "shortest_bond_A": 2.761, "coordination": 6.0, "largest_shift_A": 0.0, "mean_PBEsol_born_charge_along_a_b_c_e": [2.76, 2.76, 2.76]}, "O": {"largest_shift_A": 0.0, "mean_PBEsol_born_charge_along_a_b_c_e": [-2.76, -2.76, -2.76]}}, "framework's_bonds": {"ideal": 48, "lost": 0, "new": 0}, "valence_edge": {"over_the_mean_potential_at_the_oxygen_cores_eV": 121.35, "elements'_shares": {"O": 0.85, "Ba": 0.15}}, "conduction_edge": {"over_the_mean_potential_at_the_oxygen_cores_eV": 123.62, "elements'_shares": {"Ba": 0.97}}}, "second_code": {"method": "PBEsol in Quantum ESPRESSO 7.5, with PseudoDojo's norm-conserving potentials at 100 Ry, on VASP's PBEsol structure and k-points. It has its own optical permittivity, Born charges and forces, with the ions free only along VASP's responses to fields. A negative inverse means that this structure is unstable there.", "1000_over_each_principal_static_permittivity": {"VASP": [9.2, 9.2, 9.2], "Quantum ESPRESSO": [13.4, 13.4, 13.4]}, "mean_optical_permittivity": {"VASP": 4.28, "Quantum ESPRESSO": 4.33}, "its_pressure_less_VASP's_GPa": 0.7}, "wholly_in_r²SCAN+rVV10": {"method": "The same structure and force constants, with r²SCAN+rVV10's own optical permittivity and Born charges, from finite fields on a k-mesh of their own. In tests in PBEsol, such meshes made the optical permittivity 2 to 3% too low.", "static_permittivity_along_a_b_c": [51.0, 51.0, 51.0], "optical_permittivity_along_a_b_c": [3.87, 3.87, 3.87]}, "r²SCAN+rVV10_structure": {"cell_A": [[5.521, 5.521, 0.0], [5.521, 0.0, 5.521], [5.521, 0.0, -5.521]], "fractional_positions": {"Ba": "0.0000 0.0000 0.5000; 0.0000 0.0000 0.0000; 0.0000 0.5000 0.0000; 0.5000 0.0000 0.0000; 0.5000 0.0000 0.5000; 0.0000 0.5000 0.5000; 0.5000 0.5000 0.0000; 0.5000 0.5000 0.5000", "O": "0.0000 0.2500 0.2500; 0.5000 0.2500 0.7500; 0.0000 0.2500 0.7500; 0.5000 0.7500 0.2500; 0.0000 0.7500 0.7500; 0.5000 0.2500 0.2500; 0.0000 0.7500 0.2500; 0.5000 0.7500 0.7500"}}, "notes_on_the_results": {"doubts": ["The two codes differ by over 25% on a principal 1/ε, since a mode so soft depends on the potentials."]}, "run_times": ["a search with the learned potential PET-MAD, 2 runs (8 to 16 atoms): 40 to 41 s each on 16 vCPUs (AMD EPYC).", "PBEsol permittivity and Born charges by perturbation theory in Quantum ESPRESSO (16 atoms): 1,722 s on 16 vCPUs (AMD EPYC).", "PBEsol forces on displaced atoms in Quantum ESPRESSO, 3 runs (16 atoms): 667 to 846 s each on 16 vCPUs (AMD EPYC)."]}